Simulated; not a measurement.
{"material": "amorphous SiO₂/largely crystalline HfO₂ with an oxide layer of 75% Ta and 25% Ce", "family": "dipole layers between amorphous silica and largely crystalline hafnia", "design": {"dopant": "Ce", "codopant": "Ta", "share": 75}, "added_cations_1e14_per_cm2": {"Ce": 1.81, "Ta": 5.44}, "method": "Learned potentials made this structure. NEP89 quenched the two films, and PET-MAD relaxed them, and then, with every mass set to 25 u, melted the middle of the stack at 5000 K, held it at 3200 K for 4.5 ps, cooled it to 1400 K in 9 ps and then to 100 K, and relaxed it. r²SCAN at 500 eV (PAW, Γ point, dipole correction) then relaxed it for up to 12 steps, towards 0.12 eV/Å. Atoms tagged 0 stayed where the potentials put them, and those tagged 2 moved as one body. The undoped stacks' and crystalline oxides' values were calculated beforehand in the DFT code, with the same PAW files. A threshold shift is the vacuum step of a blank, which is the same stack with a layer of HfO₂, less this stack's.", "check_against_measurements": "This method missed its check: for six elements, differences between mean shifts were 0.32 V off, where 0.25 was allowed and predicting no change gives 0.44. That supports a large change's direction, and not its size. The other quantities are unchecked. No measured shift was compared for Ce.", "limits": "There is no silicon channel, gate metal or fixed charge, and the layer was put at the interface by hand. The potentials have no explicit long-range electrostatics. PET-MAD's energies favour large dipoles more than r²SCAN's do, so it probably exaggerates differences between layers. The slab's free faces can set its gap. The melt's height is fixed by an assumed volume for each oxide, which the added thickness mostly repeats.", "note": "This is one small glass. Its step scatters from glass to glass by 0.6 to 1.2 V, depending on the layer, so only the mean of many is a prediction. A state's shares are as the DFT code divides it among the atoms, and another division would give other shares.", "zero_of_the_shifts": "The blank only adds HfO₂ to HfO₂, which should shift nothing, yet its vacuum step lies 0.26 ± 0.05 V from that of the stack with no layer, for an unknown cause. So the zero of these shifts is unsure by about that much, and those from the blank were mostly more negative than the measured ones.", "threshold_shift_of_all_cells_V": {"mean": -0.377, "standard_error": 0.063, "cells": 125, "mean_from_the_stack_with_no_layer": -0.113}, "r2SCAN": {"vacuum_step_hafnia_less_silica_eV": -1.383, "slab_gap_eV": 0.574, "highest_filled_state_shares": {"Si": 0.03, "O": 0.94, "Hf": 0.01, "Ce": 0.0, "Ta": 0.02}, "lowest_empty_state_shares": {"Si": 0.0, "O": 0.03, "Hf": 0.0, "Ce": 0.97, "Ta": 0.0}, "threshold_shift_V": -0.458, "largest_force_left_eV_per_angstrom": 0.117, "dopants": {"Ce": {"effective_coordination_number": 3.8, "oxygen_bond_angstrom": 2.187, "share_of_its_oxygens_on_Si": 0.12, "share_of_its_oxygens_on_Hf": 0.75}, "Ta": {"effective_coordination_number": 4.86, "oxygen_bond_angstrom": 1.924, "share_of_its_oxygens_on_Si": 0.32, "share_of_its_oxygens_on_Hf": 0.48}}, "Si_O_Si_bridges": 40, "oxygens_on_one_Si": 16, "O_O_bonds": 0}, "structure_from_the_learned_potentials": {"cell_angstrom": [10.5, 10.5, 30.0], "elements": "Si O O O O Si Si O O O Si O Si O O Si Si O Si Si O O O O O O O Si O O Si O O O O O O O Si O Si Si O O Si O Si O O O O Si O O O O Si O O O Si O O Si O O Si O O Si Si Si O O O O Hf O O Hf Hf O O O O O Hf O O O O O Hf O O O Hf O O O O O O Hf O O Hf Hf Hf O O O O O Hf O O Hf Hf Hf O O Hf O O Hf O O O O Hf Hf O O Hf O Hf O Hf Hf O Hf Hf O Ce O O Ta Ta O Ce O O Ta O O Ta O O O O O Ta O O O O O O O Ta", "tags": "111110100100100011010101010011010011110010011010100100100001111001011011112111211211121112121122212211112122121221111112222221212122112222122222111111111111111111111111111", "positions_angstrom": [[7.937, 5.596, 12.888], [10.214, 9.678, 13.258], [9.502, 8.727, 10.844], [9.838, 0.735, 11.157], [9.178, 5.78, 13.852], [1.683, 9.349, 6.06], [7.513, 5.63, 10.035], [3.358, 4.165, 8.656], [4.925, 0.256, 5.818], [6.239, 6.499, 10.479], [9.61, 0.079, 6.244], [5.833, 0.377, 8.284], [2.687, 2.068, 11.627], [0.012, 7.313, 8.936], [5.95, 8.423, 5.488], [5.747, 9.278, 8.554], [7.813, 2.723, 10.032], [3.077, 3.031, 12.881], [7.364, 8.308, 6.332], [6.685, 0.794, 12.257], [2.105, 6.207, 7.904], [2.467, 5.946, 13.238], [8.967, 1.576, 6.066], [6.265, 4.359, 18.232], [4.511, 8.769, 7.609], [5.35, 8.812, 10.026], [7.072, 8.589, 7.916], [4.584, 9.181, 6.015], [9.177, 3.162, 10.785], [1.192, 2.544, 11.196], [1.116, 0.447, 8.365], [5.324, 10.454, 12.262], [8.209, 4.13, 6.757], [3.106, 8.949, 5.337], [0.376, 7.316, 14.846], [1.362, 7.792, 11.302], [6.962, 1.64, 10.896], [1.584, 6.066, 17.151], [8.014, 2.541, 6.988], [8.266, 6.064, 8.657], [9.341, 9.912, 11.91], [0.682, 6.831, 7.532], [0.907, 7.991, 6.454], [7.854, 10.176, 12.461], [3.183, 6.258, 17.269], [1.533, 2.036, 8.35], [10.193, 2.244, 11.624], [8.243, 2.182, 8.56], [2.055, 5.444, 10.693], [2.145, 10.183, 7.372], [6.48, 2.259, 6.581], [0.427, 8.424, 10.109], [10.131, 0.107, 7.802], [10.202, 5.732, 6.876], [6.773, 1.725, 13.604], [7.892, 6.78, 6.163], [8.597, 5.654, 7.107], [3.987, 2.076, 7.39], [8.492, 9.428, 5.925], [6.986, 4.1, 9.843], [2.4, 6.629, 11.816], [3.973, 6.506, 9.33], [8.437, 5.817, 11.36], [5.31, 1.259, 7.022], [0.48, 10.253, 5.366], [3.444, 2.08, 10.142], [3.064, 2.584, 8.588], [1.136, 9.848, 9.637], [6.121, 6.85, 16.292], [2.675, 5.5, 9.223], [4.863, 7.295, 10.378], [10.267, 5.816, 15.018], [0.306, 0.123, 21.076], [6.169, 6.884, 19.16], [1.975, 9.284, 22.849], [9.964, 2.269, 16.57], [8.904, 9.588, 17.515], [1.389, 7.01, 19.6], [8.973, 9.284, 22.848], [0.202, 7.05, 18.107], [2.084, 5.29, 20.316], [3.725, 8.958, 24.662], [9.01, 6.32, 19.174], [1.069, 1.086, 18.616], [3.647, 5.463, 18.632], [1.971, 1.312, 22.648], [7.409, 2.57, 18.04], [0.164, 5.054, 21.03], [3.898, 5.179, 21.099], [5.474, 4.033, 22.848], [7.296, 10.332, 21.054], [8.975, 4.036, 22.851], [1.736, 1.548, 20.453], [7.734, 8.048, 17.66], [3.724, 1.265, 24.602], [0.223, 6.517, 24.612], [3.726, 10.397, 23.131], [0.233, 8.798, 17.074], [7.224, 6.516, 24.607], [1.975, 4.036, 22.846], [5.839, 10.024, 16.611], [9.276, 9.093, 19.566], [5.563, 9.529, 19.388], [5.566, 0.779, 20.254], [0.227, 3.706, 24.661], [7.242, 4.563, 15.746], [5.474, 7.812, 24.238], [0.223, 10.399, 23.132], [7.662, 5.787, 17.408], [7.223, 3.706, 24.663], [0.802, 4.648, 14.787], [0.223, 8.96, 24.661], [8.972, 1.312, 22.651], [3.639, 0.675, 20.763], [2.769, 4.271, 14.46], [2.15, 3.37, 19.875], [0.938, 0.528, 15.428], [5.443, 5.215, 19.82], [9.005, 4.173, 20.323], [8.973, 7.812, 24.238], [8.975, 6.564, 22.654], [3.726, 6.516, 24.61], [5.474, 2.561, 24.237], [5.472, 1.311, 22.651], [0.224, 1.266, 24.604], [5.556, 8.433, 17.75], [7.222, 8.957, 24.662], [9.017, 9.897, 15.536], [5.472, 6.559, 22.654], [6.789, 6.642, 13.442], [8.974, 2.561, 24.237], [1.973, 7.813, 24.242], [9.5, 5.992, 16.502], [7.239, 5.16, 20.948], [0.224, 5.151, 23.139], [5.475, 9.283, 22.846], [3.725, 5.15, 23.136], [7.225, 1.265, 24.608], [9.031, 0.809, 20.436], [7.225, 5.148, 23.136], [1.973, 6.564, 22.657], [1.974, 2.561, 24.234], [7.225, 10.399, 23.134], [3.724, 3.707, 24.662], [9.091, 1.446, 14.857], [3.721, 7.781, 17.437], [3.19, 0.832, 17.123], [3.818, 9.91, 13.347], [1.34, 1.721, 16.853], [2.217, 3.18, 16.204], [7.954, 7.789, 20.487], [7.319, 4.113, 13.059], [3.888, 7.394, 11.68], [0.523, 9.16, 14.89], [2.211, 9.1, 14.144], [4.226, 0.473, 14.711], [4.862, 1.158, 16.497], [9.956, 2.364, 13.215], [8.74, 4.04, 18.331], [10.107, 2.511, 20.447], [7.007, 2.011, 16.103], [4.652, 8.236, 14.123], [6.314, 3.431, 14.59], [3.721, 5.751, 15.796], [4.684, 2.847, 15.509], [4.969, 4.769, 13.962], [8.43, 0.801, 18.414], [7.425, 2.387, 20.162], [5.505, 1.677, 18.383], [2.729, 0.532, 12.212], [5.297, 6.597, 14.618]]}, "structure_after_r2SCAN": {"cell_angstrom": [10.5, 10.5, 30.0], "elements": "Si O O O O Si Si O O O Si O Si O O Si Si O Si Si O O O O O O O Si O O Si O O O O O O O Si O Si Si O O Si O Si O O O O Si O O O O Si O O O Si O O Si O O Si O O Si Si Si O O O O Hf O O Hf Hf O O O O O Hf O O O O O Hf O O O Hf O O O O O O Hf O O Hf Hf Hf O O O O O Hf O O Hf Hf Hf O O Hf O O Hf O O O O Hf Hf O O Hf O Hf O Hf Hf O Hf Hf O Ce O O Ta Ta O Ce O O Ta O O Ta O O O O O Ta O O O O O O O Ta", "tags": "111110100100100011010101010011010011110010011010100100100001111001011011112111211211121112121122212211112122121221111112222221212122112222122222111111111111111111111111111", "positions_angstrom": [[8.04, 5.698, 12.833], [10.365, 9.869, 13.127], [9.49, 8.833, 10.808], [9.868, 0.876, 11.048], [9.308, 5.736, 13.776], [1.683, 9.349, 6.06], [7.514, 5.677, 10.033], [3.358, 4.165, 8.656], [4.925, 0.256, 5.818], [6.233, 6.513, 10.523], [9.61, 0.079, 6.244], [5.833, 0.377, 8.284], [2.745, 2.145, 11.601], [0.012, 7.313, 8.936], [5.95, 8.423, 5.488], [5.747, 9.278, 8.554], [7.846, 2.799, 10.0], [3.141, 3.125, 12.837], [7.364, 8.308, 6.332], [6.737, 0.892, 12.241], [2.105, 6.207, 7.904], [2.435, 6.03, 13.209], [8.967, 1.576, 6.066], [6.281, 4.679, 18.15], [4.511, 8.769, 7.609], [5.352, 8.818, 10.025], [7.072, 8.589, 7.916], [4.584, 9.181, 6.015], [9.243, 3.297, 10.665], [1.272, 2.643, 11.122], [1.116, 0.447, 8.365], [5.396, 10.523, 12.202], [8.209, 4.13, 6.757], [3.106, 8.949, 5.337], [0.307, 7.533, 14.705], [1.318, 7.83, 11.295], [7.022, 1.726, 10.888], [1.622, 6.443, 16.982], [8.014, 2.541, 6.988], [8.266, 6.064, 8.657], [9.405, 10.059, 11.836], [0.682, 6.831, 7.532], [0.907, 7.991, 6.454], [7.953, 10.333, 12.477], [3.225, 6.552, 17.127], [1.533, 2.036, 8.35], [10.258, 2.38, 11.499], [8.243, 2.182, 8.56], [2.035, 5.48, 10.681], [2.145, 10.183, 7.372], [6.48, 2.259, 6.581], [0.406, 8.451, 10.086], [10.131, 0.107, 7.802], [10.202, 5.732, 6.876], [6.786, 1.853, 13.561], [7.892, 6.78, 6.163], [8.597, 5.654, 7.107], [3.987, 2.076, 7.39], [8.492, 9.428, 5.925], [6.98, 4.149, 9.853], [2.37, 6.682, 11.777], [3.988, 6.492, 9.329], [8.504, 5.922, 11.302], [5.31, 1.259, 7.022], [0.48, 10.253, 5.366], [3.502, 2.089, 10.126], [3.064, 2.584, 8.588], [1.15, 9.86, 9.636], [6.167, 7.127, 16.268], [2.675, 5.5, 9.223], [4.857, 7.306, 10.374], [10.35, 5.99, 14.96], [0.311, 0.358, 20.924], [6.172, 7.247, 19.155], [1.98, 9.526, 22.697], [10.04, 2.506, 16.446], [8.854, 9.876, 17.332], [1.388, 7.264, 19.461], [8.978, 9.526, 22.695], [0.216, 7.358, 17.978], [2.091, 5.528, 20.16], [3.73, 9.2, 24.509], [9.036, 6.578, 19.076], [1.1, 1.258, 18.498], [3.661, 5.788, 18.516], [1.975, 1.553, 22.495], [7.373, 2.838, 17.969], [0.173, 5.302, 20.88], [3.891, 5.368, 20.955], [5.479, 4.274, 22.695], [7.319, 10.548, 20.896], [8.98, 4.278, 22.698], [1.743, 1.803, 20.317], [7.779, 8.284, 17.596], [3.728, 1.507, 24.449], [0.228, 6.759, 24.46], [3.73, 10.639, 22.979], [0.208, 9.101, 16.936], [7.229, 6.758, 24.455], [1.98, 4.278, 22.694], [6.036, 10.318, 16.57], [9.313, 9.34, 19.399], [5.503, 9.844, 19.262], [5.568, 1.06, 20.147], [0.232, 3.948, 24.508], [7.14, 4.893, 15.591], [5.478, 8.054, 24.085], [0.228, 10.641, 22.98], [7.688, 6.042, 17.286], [7.228, 3.948, 24.51], [0.916, 4.833, 14.857], [0.228, 9.202, 24.508], [8.976, 1.554, 22.498], [3.64, 0.978, 20.628], [2.852, 4.414, 14.412], [2.113, 3.621, 19.674], [0.971, 0.771, 15.279], [5.446, 5.543, 19.722], [9.021, 4.419, 20.207], [8.978, 8.054, 24.086], [8.98, 6.805, 22.501], [3.73, 6.758, 24.457], [5.478, 2.802, 24.085], [5.476, 1.553, 22.499], [0.228, 1.508, 24.452], [5.585, 8.715, 17.659], [7.227, 9.199, 24.51], [9.024, 10.163, 15.375], [5.476, 6.801, 22.502], [6.951, 6.778, 13.423], [8.979, 2.803, 24.084], [1.978, 8.055, 24.089], [9.532, 6.21, 16.416], [7.256, 5.433, 20.811], [0.229, 5.393, 22.986], [5.48, 9.524, 22.693], [3.73, 5.392, 22.984], [7.23, 1.507, 24.456], [9.049, 1.048, 20.293], [7.229, 5.39, 22.983], [1.978, 6.805, 22.504], [1.979, 2.803, 24.081], [7.23, 10.641, 22.982], [3.729, 3.949, 24.509], [9.129, 1.724, 14.745], [3.775, 8.073, 17.256], [3.233, 0.933, 16.988], [3.887, 9.998, 13.288], [1.389, 1.903, 16.75], [2.322, 3.358, 16.206], [8.037, 8.029, 20.348], [7.386, 4.219, 12.971], [3.854, 7.447, 11.649], [0.575, 9.368, 14.796], [2.314, 9.233, 14.207], [4.368, 0.568, 14.628], [4.884, 1.356, 16.389], [10.027, 2.549, 13.088], [8.735, 4.283, 18.214], [10.111, 2.755, 20.301], [7.064, 2.344, 15.994], [4.745, 8.319, 14.023], [6.326, 3.616, 14.472], [3.822, 5.928, 15.723], [4.678, 3.017, 15.37], [5.0, 4.951, 13.81], [8.448, 1.086, 18.266], [7.404, 2.631, 20.06], [5.481, 1.964, 18.264], [2.762, 0.613, 12.2], [5.431, 6.722, 14.568]]}, "run_times": ["melt and quench of 2 cells with the learned potential PET-MAD, 64 runs (171 atoms): 2,213 to 5,624 s each on 4 vCPUs (AMD EPYC, Intel Xeon).", "r²SCAN relaxation, 128 runs (171 atoms): 453 to 12,162 s each on 16 vCPUs (AMD EPYC, Intel Xeon).", "HSE06 single point, 4 runs (171 atoms): 829 to 1,451 s each on 16 vCPUs (Intel Xeon)."]}